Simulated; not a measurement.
{"material": "amorphous Sb₄₇Te₂₉S₂₄", "family": "selector and phase-change alloys", "design": {"base": "Sb", "second": "S", "second_percent": 24, "third": "Te", "third_percent": 29, "fourth": null, "fourth_percent": 0}, "nominal_atomic_percent": {"S": 24.0, "Sb": 47.0, "Te": 29.0}, "method": "One cell of this glass, which learned potentials quenched from the melt and DFT then relaxed. One cell's values scatter about the glass's. The melts were cooled under a load, which was chosen to bring six trial glasses near their measured densities. So fast a quench leaves more disorder than a real glass has, and the composition may really crystallise or unmix. The cells were relaxed in r²SCAN+rVV10 at one k-point, without spin, first by VASP and then more tightly by our DFT code, which moved this cell's atoms by up to 0.49 Å. The density, the neighbours, the spectrum and HSE06's levels are our DFT code's, of the cells as it left them. The moduli, the formation energy and any dielectric constant are VASP's, of the cells as VASP had left them. A cell counts as relaxed if no force is over 0.15 eV/Å. A learned potential proposes how the ions follow a strain or a field, and directions in which it slides are pinned. That can leave one cell's modulus a fifth too high. The moduli are Voigt's averages, an upper bound. Neighbours are counted within 0.4 Å of the sum of their covalent radii but not across four-membered rings, and their means are over the atoms. The mean bond length averages each kind of bond's median. The formation energy is from the elements' crystals and molecules, whose runs had their own cutoff and k-meshes, with no correction. The electrons' responses are plain r²SCAN's. The spectrum is our DFT code's, of independent electrons on a 2×2×2 mesh, with the empty bands raised by HSE06's shift. Tauc's line is fitted where α is 100,000 to 400,000 per cm. The index is at 1550 nm, from that spectrum alone. The index leaves out the defects' absorption, below the Tauc gap or under 0.25 eV in r²SCAN. From that cut up to the foot of the range of Tauc's fit, or to 0.2 eV above the cut if that is higher, ε₂ is capped by a curve of Tauc's form, (1 − cut/E)², which is scaled to meet the spectrum there, so that ε₂ falls to zero with no step. That shape is a choice. The cut, and the share of ε₂ that the cap keeps, are the whole glass's. A nearly gapless cell's index can be a fifth from the others'. In plain r²SCAN this cell's gap is 0.72 eV at Γ, but 0.58 eV on the spectrum's mesh, so a gap at Γ overstates its band gap.", "check_against_measurements": {"summary": "Against measurements on chalcogenide films and glasses, this method's mean error, and its root-mean-square error in a change, were: density 3% low and 4% (32 cases, and 1 with no value); Young's modulus 14% low and 20% (32 cases); index 7% high and 11% (18 cases); dielectric constant κ 4% high and 24% (8 cases, and 2 with no value); Tauc gap 22% low and 29% (27 cases). Over amorphous materials of all sorts, they were 1% high and 2% for 50 bond lengths, and 1% high and 13% for 53 coordination numbers. Between like materials the Tauc gap did no better than predicting no change. There were too few cases to judge dielectric constant κ. No formation energy or thermal conductivity was compared. The check didn't have the cap on the spectrum, or our DFT code's relaxation, spectra and levels, so the errors with those are untested.", "properties": {"density": {"bar": "met", "least_change_taken_as_resolved": "10%"}, "Young's modulus": {"bar": "missed, with an error in a change of 20%, against a bar of 13% and 44% for predicting no change", "least_change_taken_as_resolved": "22%"}, "refractive index": {"bar": "missed, with an error in a change of 11%, against a bar of 3.5% and 22% for predicting no change", "least_change_taken_as_resolved": "13%"}, "mean bond length": {"bar": "missed, with an error in a change of 2.7% among films, against a bar of 2% and 22% for predicting no change", "least_change_taken_as_resolved": "4%"}, "mean coordination number": {"bar": "missed, with an error in a change of 13% (15% among films), against a bar of 10% and 69% for predicting no change", "least_change_taken_as_resolved": "17%"}}, "failed": {"Tauc gap, between like materials": "an error in a change of 29%, against a bar of 9% and 24% for predicting no change"}}, "atoms_in_the_cell": {"S": 24, "Sb": 48, "Te": 29}, "density_g_per_cm3": 5.334, "youngs_modulus_gpa": null, "mean_coordination": 2.653, "mean_bond_length_angstrom": 2.74, "formation_energy_ev_per_atom": -0.059, "refractive_index": 4.108, "tauc_gap_ev": 0.897, "bulk_modulus_gpa": null, "shear_modulus_gpa": null, "hse06_gap_between_levels_at_gamma_ev": 0.995, "failures": ["It gave no response to a field. As VASP had left it, its electrons didn't converge along every axis, and its response is left out."], "structure_from_the_learned_potential": {"cubic_cell_side_angstrom": 14.609, "positions_angstrom": {"S": [[6.019, 4.143, 2.694], [0.284, 6.955, 8.19], [10.874, 3.139, 4.546], [7.52, 13.836, 6.233], [4.71, 8.014, 2.095], [12.834, 4.441, 0.922], [5.64, 0.921, 3.864], [1.707, 6.488, 11.489], [9.276, 6.083, 3.18], [9.439, 2.76, 1.4], [14.074, 1.651, 3.864], [7.616, 2.795, 8.972], [0.153, 14.453, 7.237], [10.593, 12.297, 13.211], [11.83, 12.678, 1.818], [9.929, 11.689, 7.6], [13.127, 7.61, 13.368], [6.889, 12.937, 12.578], [3.527, 5.436, 0.006], [9.05, 9.28, 5.156], [9.995, 6.025, 14.178], [5.421, 1.413, 11.813], [2.37, 2.886, 2.317], [12.015, 8.582, 7.304]], "Sb": [[6.374, 0.345, 13.896], [11.716, 1.229, 3.24], [1.724, 12.468, 8.401], [9.965, 2.968, 9.844], [0.393, 8.311, 10.291], [7.555, 6.933, 8.985], [5.08, 13.738, 5.97], [12.732, 12.942, 10.704], [10.056, 13.2, 9.521], [3.782, 3.013, 0.294], [2.347, 5.634, 8.438], [10.19, 11.338, 3.285], [8.147, 0.39, 4.132], [0.111, 11.83, 4.059], [4.742, 7.947, 11.678], [8.556, 5.79, 6.55], [2.975, 1.976, 10.641], [3.525, 9.113, 4.096], [12.615, 3.345, 6.301], [2.804, 8.965, 14.387], [10.764, 0.871, 7.817], [11.869, 6.757, 0.892], [13.351, 0.711, 9.138], [7.822, 8.172, 3.298], [11.154, 3.402, 14.048], [3.727, 12.156, 12.247], [8.754, 8.528, 12.563], [7.04, 4.66, 12.551], [5.525, 3.185, 4.953], [12.243, 6.903, 11.099], [1.263, 10.717, 12.615], [7.254, 14.472, 10.629], [0.338, 5.403, 13.32], [9.274, 6.015, 11.121], [2.02, 10.626, 2.113], [5.451, 5.427, 10.271], [0.853, 0.93, 1.979], [8.129, 4.808, 1.365], [6.493, 10.132, 7.265], [1.614, 1.849, 6.537], [10.342, 14.225, 0.089], [8.154, 2.903, 6.504], [0.624, 7.231, 5.082], [4.203, 12.496, 2.042], [12.154, 10.979, 0.035], [3.487, 5.917, 2.433], [9.942, 9.342, 8.403], [11.11, 7.73, 5.164]], "Te": [[12.72, 9.537, 3.527], [12.764, 0.983, 14.077], [6.82, 9.746, 10.853], [13.214, 5.403, 4.44], [11.142, 13.838, 5.171], [1.512, 10.559, 6.08], [2.277, 14.007, 3.951], [3.483, 14.102, 14.405], [13.079, 4.13, 11.614], [5.77, 10.817, 4.522], [9.378, 9.562, 1.161], [6.496, 7.108, 13.867], [4.216, 1.429, 7.652], [0.762, 3.263, 8.962], [13.803, 11.256, 8.715], [0.874, 7.173, 2.212], [7.874, 13.013, 2.164], [2.439, 5.076, 5.65], [1.619, 14.128, 10.982], [5.282, 12.326, 8.566], [5.132, 10.578, 14.376], [1.555, 2.617, 13.135], [9.046, 1.23, 12.389], [0.06, 12.421, 14.481], [5.973, 6.642, 5.475], [11.111, 9.804, 10.918], [11.222, 4.947, 8.148], [2.889, 9.803, 9.658], [4.485, 8.127, 7.515]]}}, "structure_relaxed_by_dft": {"cubic_cell_side_angstrom": 14.753, "positions_angstrom": {"S": [[5.986, 4.162, 2.51], [14.644, 6.865, 8.768], [10.983, 3.249, 4.409], [7.641, 14.024, 5.955], [4.864, 7.98, 2.106], [12.906, 4.36, 1.132], [5.532, 0.965, 3.744], [1.495, 6.756, 12.079], [9.191, 6.027, 3.165], [9.408, 2.763, 1.363], [14.158, 1.439, 3.857], [7.514, 2.701, 8.647], [0.089, 0.136, 7.437], [10.722, 12.536, 13.258], [12.125, 12.556, 1.727], [10.227, 11.806, 7.599], [13.473, 7.662, 14.259], [7.021, 13.141, 12.96], [3.3, 5.485, 0.275], [9.226, 9.201, 5.124], [10.162, 6.05, 14.345], [5.599, 1.491, 11.742], [2.262, 2.877, 2.308], [11.979, 8.466, 7.428]], "Sb": [[6.772, 0.311, 14.498], [11.86, 1.469, 2.937], [1.799, 12.568, 8.332], [9.777, 2.749, 9.664], [14.685, 8.249, 10.838], [7.432, 6.951, 8.889], [5.189, 13.956, 5.887], [13.049, 12.946, 10.645], [10.274, 13.07, 9.722], [3.715, 3.062, 0.318], [2.127, 5.853, 9.078], [10.589, 11.132, 3.196], [8.229, 0.466, 3.873], [0.279, 12.004, 3.961], [4.793, 7.932, 11.7], [8.56, 5.785, 6.548], [3.38, 1.876, 10.593], [3.681, 9.218, 4.1], [12.611, 3.175, 6.263], [2.895, 9.142, 14.494], [10.9, 0.625, 7.999], [11.776, 6.81, 1.259], [13.421, 0.793, 9.398], [7.733, 8.099, 3.404], [11.405, 3.452, 14.194], [3.882, 12.434, 12.369], [8.774, 8.557, 12.477], [7.212, 4.671, 12.315], [5.486, 3.216, 4.766], [12.287, 7.124, 12.116], [1.416, 10.946, 12.756], [7.35, 14.601, 10.993], [0.354, 5.28, 13.838], [9.288, 6.136, 10.924], [2.195, 10.746, 2.11], [5.377, 5.44, 10.203], [0.832, 0.909, 1.92], [8.212, 4.845, 1.206], [6.462, 10.343, 7.344], [1.516, 2.143, 6.793], [10.708, 14.415, 0.051], [8.126, 2.96, 6.241], [0.647, 7.188, 5.646], [4.316, 12.676, 1.97], [12.312, 11.086, 14.487], [3.69, 5.915, 2.688], [9.905, 9.458, 8.292], [11.194, 7.633, 5.232]], "Te": [[12.888, 9.506, 3.745], [13.048, 1.004, 13.922], [6.763, 9.845, 10.924], [13.595, 5.289, 4.649], [10.971, 14.148, 4.657], [1.645, 10.646, 5.977], [2.276, 14.1, 3.877], [3.574, 14.313, 14.528], [13.2, 4.402, 11.888], [5.92, 10.975, 4.532], [9.903, 9.445, 0.983], [6.413, 6.946, 13.826], [4.214, 1.502, 7.614], [0.784, 3.334, 9.278], [13.904, 11.535, 8.408], [1.088, 7.402, 2.831], [7.869, 13.308, 1.726], [2.708, 5.35, 6.322], [1.86, 14.235, 10.965], [5.456, 12.664, 8.515], [5.243, 10.672, 14.557], [1.669, 2.717, 13.103], [9.133, 1.265, 12.755], [0.133, 12.595, 14.583], [6.119, 6.853, 5.434], [10.842, 9.982, 10.898], [11.194, 4.714, 8.181], [2.808, 10.154, 9.741], [4.212, 8.666, 7.84]]}}, "structure_as_vasp_had_left_it": {"cubic_cell_side_angstrom": 14.724, "positions_angstrom": {"S": [[6.061, 4.228, 2.469], [14.654, 6.871, 8.555], [10.984, 3.09, 4.472], [7.67, 13.906, 5.96], [4.787, 8.029, 2.104], [12.963, 4.504, 1.051], [5.699, 0.988, 3.671], [1.52, 6.742, 11.831], [9.305, 6.07, 3.156], [9.529, 2.82, 1.394], [14.211, 1.701, 3.75], [7.49, 2.704, 8.653], [0.111, 0.058, 7.365], [10.619, 12.636, 13.242], [12.095, 12.583, 1.721], [10.078, 11.714, 7.688], [13.401, 7.749, 13.937], [7.021, 13.147, 12.971], [3.351, 5.489, 0.166], [9.181, 9.244, 5.118], [10.179, 6.083, 14.222], [5.541, 1.518, 11.756], [2.44, 2.818, 2.274], [11.957, 8.498, 7.466]], "Sb": [[6.737, 0.305, 14.551], [11.874, 1.216, 3.122], [1.755, 12.538, 8.334], [9.746, 2.755, 9.706], [14.658, 8.273, 10.621], [7.358, 6.878, 8.983], [5.207, 13.815, 5.919], [12.999, 12.953, 10.668], [10.221, 13.061, 9.759], [3.806, 3.067, 0.222], [2.147, 5.82, 8.933], [10.575, 11.21, 3.255], [8.182, 0.431, 3.898], [0.187, 12.006, 4.01], [4.745, 7.972, 11.776], [8.529, 5.805, 6.595], [3.355, 1.904, 10.523], [3.58, 9.195, 4.098], [12.615, 3.171, 6.339], [2.891, 9.128, 14.441], [10.825, 0.595, 7.933], [11.85, 6.887, 1.085], [13.387, 0.77, 9.291], [7.785, 8.087, 3.376], [11.438, 3.473, 14.162], [3.871, 12.442, 12.338], [8.771, 8.446, 12.582], [7.009, 4.616, 12.474], [5.56, 3.257, 4.705], [12.257, 7.043, 11.821], [1.407, 10.921, 12.686], [7.332, 14.635, 11.02], [0.398, 5.339, 13.659], [9.167, 5.925, 11.024], [2.057, 10.736, 2.088], [5.251, 5.424, 10.297], [0.898, 0.917, 1.877], [8.285, 4.876, 1.198], [6.457, 10.21, 7.328], [1.551, 2.077, 6.693], [10.651, 14.459, 0.136], [8.158, 2.968, 6.26], [0.66, 7.142, 5.512], [4.228, 12.615, 2.008], [12.128, 11.078, 14.435], [3.627, 5.925, 2.594], [9.881, 9.377, 8.452], [11.14, 7.655, 5.276]], "Te": [[12.846, 9.506, 3.715], [13.059, 1.027, 14.044], [6.783, 9.81, 10.98], [13.454, 5.291, 4.646], [11.245, 13.902, 4.976], [1.551, 10.614, 6.005], [2.259, 14.093, 3.923], [3.55, 14.288, 14.522], [13.23, 4.309, 11.778], [5.846, 10.91, 4.54], [9.788, 9.553, 0.956], [6.414, 7.019, 13.915], [4.235, 1.472, 7.578], [0.762, 3.313, 9.164], [13.841, 11.482, 8.455], [1.008, 7.299, 2.658], [7.867, 13.224, 1.773], [2.694, 5.25, 6.158], [1.831, 14.243, 10.958], [5.443, 12.559, 8.498], [5.222, 10.683, 14.532], [1.677, 2.727, 13.061], [9.047, 1.388, 12.813], [0.137, 12.47, 14.611], [6.127, 6.841, 5.4], [10.875, 10.004, 11.012], [11.162, 4.724, 8.232], [2.801, 10.064, 9.72], [4.18, 8.57, 7.791]]}}, "electronic_dielectric_constant": null, "notes_on_the_results": {"why_null": "Values of youngs_modulus_gpa, bulk_modulus_gpa and shear_modulus_gpa that aren't known to be sound are left out."}, "run_times": ["melt and quench on a learned NEP in LAMMPS, and an anneal on PET-MAD-S 1.6, 6 runs (99 to 101 atoms): 672 to 1,347 s each on 4 vCPUs (AMD EPYC, Intel Xeon).", "r²SCAN+rVV10 relaxation in our DFT code, 6 runs (99 to 101 atoms): 63 to 172 s each on 8 vCPUs (AMD EPYC, Intel Xeon).", "r²SCAN optical spectrum and HSE06 levels in our DFT code, 6 runs (99 to 101 atoms): 110 to 163 s each on 16 vCPUs (AMD EPYC)."]}